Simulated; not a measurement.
{"formula": "Bi2Se3", "space_group": "Pnma", "property": "point defect", "of": {"defect": "Nd on Bi's site", "site": ["Bi", "4c", 0.0147, 0.25, 0.171]}, "method": {"name": "HSE06 supercell at one k-point, with the atoms held where r²SCAN+rVV10 left them after a search in PBEsol, and corrected for its size, with the 4f electrons of Nd held in the core, as many as Nd³⁺ has", "program": "VASP 6.6.1, with our DFT code for the band gap and the permittivities, and pydefect 0.10.1 for the correction", "known_error": "This sort of defect wasn't checked systematically, but donors' levels deeper than 0.1 eV were 0.3 eV from measured ones on average, and anion vacancies' 0.5 eV; any level at which the 4f shell of Nd gains or loses an electron is missing, and so is any charge that needs one."}, "notes": ["Charges from +2 to −2 were calculated, in a supercell of 60 atoms whose images lie 11.5 Å apart. There, at one mean-value k-point, away from Γ, VASP relaxed 16 defect structures with PBEsol, and then, with r²SCAN+rVV10, the best at each charge that the defect held. A relaxation stops, often at its first step in the second functional, once it is predicted to gain under 4 meV more in the first or 8 meV in the second, and that gain is counted. One that runs out of steps may have up to 50 meV left. The size correction (after Kumagai and Oba) uses a static permittivity of 19 to 109 by axis. Of two sites it is on the one that is lowest at a charge of 0, by 0.03 eV in PBEsol. Its other charges were started only there, and on another site its levels may differ.", "The 4f electrons of Nd are held in the core, so any band edge, level or trapping that they would bring is left out.", "An electron that might trap itself beside it wasn't sought. Only the nearest neighbours are listed, so longer bonds may be left out.", "The remaining notes are on the crystal's structure and ground state.", "A real form can lie above another if it is made at high pressure or temperature. DFT can also misrank two forms, as r²SCAN puts rutile above anatase, and hcp Co above bcc.", "Without spin–orbit coupling, the gap in r²SCAN+rVV10 of a compound of Pb, Bi or Po can be far wider than the real one, as it is in PbTe and Bi₂Te₃.", "With spin–orbit coupling a gap in r²SCAN+rVV10 is usually too narrow, so it needn't be nearer the real one than the gap without."], "caution": "The crystal's structure or ground state is in some doubt; see the notes after the results.", "structure": {"cell": {"a": 11.963, "b": 4.121, "c": 11.541}, "sites": [["Bi", "4c", 0.0147, 0.25, 0.171], ["Bi", "4c", 0.3449, 0.25, 0.9614], ["Se", "4c", 0.0534, 0.25, 0.633], ["Se", "4c", 0.2161, 0.25, 0.3027], ["Se", "4c", 0.3745, 0.25, 0.5531]], "relaxed_in": "r²SCAN+rVV10", "starting_structure": "a measured one from the Crystallography Open Database"}, "values": {"host_band_gap_eV": 1.53, "stable_charges": [2, 0], "transition_levels": [{"charges": "+2/0", "above_valence_band_eV": 0.54, "below_conduction_band_eV": 0.99}]}, "ground_state": {"method": "r²SCAN+rVV10", "program": "our DFT code", "energy_above_hull_meV_per_atom": 11, "magnetic_order": "none"}, "notes_on_the_results": {"notes": ["VASP then ran HSE06 on four of the defect's structures and on the perfect cell, with the atoms held. Those are the states that were stable in r²SCAN or might become so, and the hybrid hasn't tested any other charge. The valence-band top is the perfect cell's highest level, moved by r²SCAN's step from its k-point to the true top, and the gap of 1.5 eV is HSE06's by our DFT code. These values leave out spin–orbit coupling, which narrows the ground state's gap by 0.48 eV.", "As the Fermi level rises through the gap, the defect's charge goes from +2 to 0. (+2/0) lies 0.54 eV above the valence-band top and 0.99 eV below the conduction-band bottom. It takes more than one electron at once (negative U), and there the charge +1 lies 0.50 eV higher. No negative state was found to be stable in the gap (though the crossing (0/−2) lies only 0.20 eV inside the conduction band).", "Counting from the valence-band top, the study from r²SCAN+rVV10's energies, in the same gap, has (+2/0) at 0.43 eV.", "At a charge of 0, it has 7 Se at 2.95 to 3.29 Å, where Bi had 6 Se at 2.80 to 3.17 Å. At a charge of +2, it has 7 Se at 2.93 to 3.09 Å, where Bi had 6 Se at 2.80 to 3.17 Å, and lies 0.5 Å off the site.", "The remaining notes are on the crystal's structure and ground state.", "The crystal lies 11 meV per atom above another structure of this formula, a measured one (COD 9011965) in space group R-3m.", "The ground state's band edges weren't searched for again with spin–orbit coupling, so its gap with that may be too wide."]}, "run_times": {"this_property": ["Our DFT code, r²SCAN single point (20 atoms, 20 k-points): 21 s on 4 vCPUs (AMD EPYC).", "Our DFT code, r²SCAN single point (20 atoms, 84 k-points): 16 s on 16 vCPUs (AMD EPYC).", "Our DFT code, r²SCAN single point with band energies, 4 runs (20 atoms, 20 k-points): from 13 s (bands at 22 k-points) to 20 s (bands at 55 k-points) on 16 vCPUs (AMD EPYC), summing to 68 s.", "Our DFT code, r²SCAN single point with band energies (20 atoms, 32 k-points, bands at 4 k-points): 22 s on 4 vCPUs (AMD EPYC).", "Our DFT code, HSE06 single point with band energies (20 atoms, 32 k-points, bands at 5 k-points): 4.8 min on 32 vCPUs (AMD EPYC).", "Our DFT code, r²SCAN DFPT Γ-point phonons, permittivity and Born charges with their ground state (20 atoms, 40 k-points, further k-points of its own for the field's response): 4.8 min on 16 vCPUs (AMD EPYC).", "pydefect, finite-size charge corrections, 20 runs: 2 to 3 s each on 4 vCPUs, summing to 42 s.", "Its runs, timed or not, include those on the perfect crystal, and the semilocal search for the defect's structures."]}}